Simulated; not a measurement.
{"fragment": "cyclo[C(CH2CH)CH(O)CHCHCHCH]", "formula": "C8H8O", "face": "Ru(10-11)", "about": "Part of a network of reactions for the thermal atomic layer deposition of Ru on itself. The slab was cut from the crystal at rev-vdW-DF2's lattice (a = 2.711, c = 4.276 Å), and is 6.5 Å thick, with its lowest 50% of atoms held. In rev-vdW-DF2 its surface energy is 10% above that of the lowest face that was tried, (0001). In rev-vdW-DF2's tests of this slab with Cl, CO and an adatom, a finer k-mesh than the energies' moved an energy of adsorption by up to 0.02 eV (1.0%), a wider cell (where the site was the same) by 0.008 eV (0.4%), and more held layers by 0.09 eV (4.8%), where the percentages are of those energies' mean size.", "method": "Plane-wave PAW DFT. rev-vdW-DF2 made the structures and vibrations, from starts that learned potentials proposed, and r²SCAN+rVV10, optB88-vdW and RPBE are single points on those structures. optB88-vdW is close kin to rev-vdW-DF2, so their agreement shows little, and RPBE has no dispersion, so it binds large fragments too weakly. A star marks what is adsorbed. Each fragment is alone in its cell on a clean face, where a film that grows is crowded and rough. Energies are electronic, with no zero-point energy unless they say so. The slab is Ru56, with its lowest 28 atoms held, in a cell of 0.93 nm² by 22.5 Å, with a dipole correction. Its k-mesh is 2×2 shifted for structures and 3×3 for energies, which are extrapolated from a Gaussian smearing of 0.2 eV. Each energy had a search for lower electronic states. rev-vdW-DF2's also tested for a magnet, and the other methods have spin only where it found one. Free molecules and solids were relaxed in rev-vdW-DF2 too, in cells and meshes of their own, and each method has one cutoff for them and the slab. Atoms count as bonded within 1.22 times the sum of their covalent radii plus 0.1 Å, and hollows of different stacking aren't told apart. Wavenumbers are with the slab held still, so by the reduced mass the stretch of a bond to one of its atoms is too low, by up to about half where that atom is much the lighter.", "search": "The learned potential PET-MAD relaxed 112 starts, which were made by docking it at random sites. It then tried 96 changes to the lowest. Another learned potential relaxed 144 more starts. DFT relaxed 5 of the proposed structures.", "known_errors": ["Against 9 binding energies of H, O and small molecules on Ru, Rh and Ir, derived from measurements, the mean absolute error was 0.33 eV (29% of the mean size) in rev-vdW-DF2, 0.49 (43%) in r²SCAN+rVV10, 0.33 (29%) in optB88-vdW and 0.29 (25%) in RPBE. In rev-vdW-DF2, all of them were too strong. RPBE's error is mostly that of NH₃ and two alkanes, which it binds too weakly or not at all. In rev-vdW-DF2, 7 differences between them of over 0.2 eV (0.61 on average) were 25% off, and 100% had the right sign. So rev-vdW-DF2 missed our pass mark (0.2 eV and 25%, with differences under 50% off and 85% right in sign). Trends between faces are barely tested. No measured case had a halogen, a precursor or a large ligand, or was on Mo or a compound.", "A random 75 early fragments were searched again, about three times as hard and from another seed. In rev-vdW-DF2 that found a state over 0.1 eV lower (3% of a mean formation energy) in 6 of them, by at most 0.8 eV. The larger ones among them had had about 50 to 65 starts on PET-MAD, where later ones have 112."], "first_starts_that_became_something_else_on_PET-MAD": {"cyclo[C(CH2CH)C(O)CHCHCHCH]* + H*": 20, "cyclo[C(CH2C)CH(O)CHCHCHCH]* + H*": 8, "cyclo[C(CHCH2)CH(O)CHCHCHCH]*": 4, "[CH][CH2][C]12[CH][CH][CH][CH][CH]1[O]2*": 3, "others": 37}, "formation_energy_eV": {"reaction": "8 CH4(g) + H2O(g) → cyclo[C(CH2CH)CH(O)CHCHCHCH]* + 13 H2(g)", "rev-vdW-DF2": 5.86, "r²SCAN+rVV10": 6.59, "optB88-vdW": 6.0, "RPBE": 9.61, "range": "3.75 eV, 53% of their mean size (0.73 eV without RPBE)", "signs": "agree"}, "in_rev-vdW-DF2": {"bonded": "C to 2 Ru; C to 1 Ru (×5); O to 2 Ru", "bonds_to_the_slab_Å": {"C1–Ru(s)": [2.05, 2.08], "C6–Ru(s)": [2.13], "C7–Ru(s)": [2.53], "C9–Ru(s)": [2.14], "C11–Ru(s)": [2.45], "C13–Ru(s)": [2.14], "O17–Ru(s)": [2.08, 2.09]}, "own_bonds_Å": {"C1–C3": 1.52, "C3–C6": 1.53, "C6–C7": 1.46, "C7–C9": 1.44, "C9–C11": 1.43, "C11–C13": 1.46, "C6–C15": 1.53, "C13–C15": 1.52, "C15–O17": 1.46}, "bader_charge_e": -1.24, "bader_charges_e": {"C1": -0.35, "C3": 0.04, "C6": -0.11, "C7": -0.14, "C9": -0.12, "C11": -0.13, "C13": -0.13, "C15": 0.46, "O17": -0.95}, "work_function_eV": {"clean": 5.2, "with_it": 4.19}, "d_band_centre_of_the_bonded_atoms_when_clean_eV": -1.38, "largest_move_of_a_slab_atom_Å": 0.19, "wavenumbers_cm-1": "101 116 166 259 285 288 325 360 400 425 441 474 491 501 559 567 601 622 737 761 793 808 835 864 895 918 950 977 998 1060 1078 1094 1108 1134 1219 1232 1237 1250 1295 1326 1374 1375 1384 2788 2796 2847 2870 2882 2928 3003 3078", "poses_and_their_eV_above_it_on_the_structures_mesh": [["C to 2 Ru; C to 1 Ru (×5); O to 2 Ru", 0.0], ["C to 2 Ru; C to 1 Ru (×5); O to 2 Ru", 0.06], ["C to 3 Ru; C to 1 Ru (×5); O to 1 Ru", 0.1], ["C to 2 Ru (×3); C to 1 Ru (×3); O to 2 Ru", 0.34], ["C to 2 Ru (×2); C to 1 Ru (×4); O to 2 Ru", 0.38]], "structure_Å": "C1 0.00 0.00 1.61; H2 -0.85 0.16 2.30; C3 1.31 -0.25 2.34; H4 2.00 0.62 2.21; H5 1.13 -0.34 3.43; C6 2.04 -1.51 1.85; C7 3.49 -1.51 1.95; H8 3.98 -0.55 2.24; C9 4.26 -2.71 2.17; H10 5.25 -2.65 2.62; C11 3.60 -3.97 2.00; H12 4.13 -4.88 2.31; C13 2.15 -4.04 1.86; H14 1.71 -4.97 2.25; C15 1.34 -2.81 2.23; H16 1.14 -2.80 3.33; O17 0.02 -2.88 1.63; Ru(s) -0.40 1.32 0.09; Ru(s) -0.46 -1.45 0.19; Ru(s) 2.19 -1.44 -0.27; Ru(s) 4.52 -2.81 0.05; Ru(s) 2.20 -4.19 -0.27; Ru(s) -0.43 -4.19 0.08"}, "run_times": ["a search for a fragment's poses with the learned potential PET-MAD (73 atoms): 714 s on 16 vCPUs (AMD EPYC).", "relaxations with a learned potential, and not DFT (73 atoms): 19 s on one shared H100.", "rev-vdW-DF2 relaxation of a slab, 6 runs (56 to 73 atoms): 27 to 218 s each on 16 vCPUs (AMD EPYC, Intel Xeon).", "rev-vdW-DF2 single point on a slab, with a search for lower electronic states, 3 runs (56 to 73 atoms): 19 to 272 s each on 16 vCPUs (AMD EPYC).", "r²SCAN+rVV10 single point on a slab, with a search for lower electronic states, 2 runs (56 to 73 atoms): 134 to 174 s each on 16 vCPUs (AMD EPYC).", "optB88-vdW single point on a slab, with a search for lower electronic states, 2 runs (56 to 73 atoms): 45 to 47 s each on 16 vCPUs (AMD EPYC).", "RPBE single point on a slab, with a search for lower electronic states, 2 runs (56 to 73 atoms): 65 to 67 s each on 16 vCPUs (AMD EPYC, Intel Xeon).", "rev-vdW-DF2 force constants of an adsorbate by finite differences in the DFT code, 3 runs (73 atoms): 481 to 1,119 s each on 16 vCPUs (Intel Xeon)."]}